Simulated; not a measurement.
{"formula": "Sr2EuPaO6", "space_group": "C2/m", "property": "band gap", "method": {"name": "HSE06, without phonons or spin–orbit coupling", "program": "dft", "known_error": "We have no test on trivalent europium, whose empty 4f level may set the gap, and in our tests on three chalcogenides of divalent europium, whose gaps start from 4f levels, HSE06 was 1 to 1.5 eV narrower than the measured gap."}, "notes": ["The least direct gap is taken within one spin.", "Spin–orbit coupling, which is left out, splits a partly filled f shell, and may change this gap markedly.", "Coordinates of k are in the reciprocal axes of the conventional cell.", "The remaining notes are on the crystal's structure and ground state.", "Few compounds of Pa have been made, so a missing competing phase is likelier than usual.", "r²SCAN puts Eu's filled 4f levels too high, which narrows the gap of a compound of divalent Eu or closes it, and its volume can be 5% too small. It also binds trivalent Eu too weakly, by about 0.6 eV for each Eu atom beyond its usual error, in our test against measurement.", "r²SCAN can choose the wrong magnetic order, or give one to a crystal that really has none."], "caution": "The crystal's structure or ground state is in some doubt; see the notes after the results.", "structure": {"cell": {"a": 10.563, "b": 6.098, "c": 6.106, "beta": 125.11}, "sites": [["Sr", "4i", 0.249, 0, 0.725], ["Eu", "2a", 0, 0, 0], ["Pa", "2d", 0, 0.5, 0.5], ["O", "4i", 0.2623, 0, 0.1453], ["O", "8j", 0.0676, 0.2539, 0.3259]], "relaxed_in": "r²SCAN", "starting_structure": "a guess, made by putting other elements into a structure that a learned potential had relaxed, and scaling its cell"}, "values": {"band_gap_eV": 3.39, "gap_type": "indirect", "valence_top_at": "zone-boundary point k = (1, 0, 0)", "conduction_bottom_at": "Γ", "least_direct_gap_eV": 3.49, "least_direct_gap_at": "zone-boundary point k = (1, 0, 0)", "band_gap_with_spin_orbit_eV": null}, "ground_state": {"method": "r²SCAN", "program": "dft", "energy_above_hull_meV_per_atom": 11, "band_gap_eV": 0.48, "band_gap_with_spin_orbit_eV": 0.46, "magnetic_order": "ferromagnetic", "kind_of_order_is_decided_in_this_method": false}, "notes_on_the_results": {"notes": ["Both edges belong to the majority spin.", "HSE06 with spin–orbit coupling isn't set up here for magnets. The change that the coupling makes in r²SCAN would leave a gap of 3.37 eV, but what it does to this partly filled shell there needn't hold in HSE06.", "The remaining notes are on the crystal's structure and ground state.", "Its Eu has a moment of about 6 μB, which marks it as trivalent, or nearly so. The real trivalent ion has no moment in its ground state, since its orbital moment, which is left out here, cancels its spin. r²SCAN also puts its one empty majority-spin 4f level at or just above the Fermi level, which closes any real gap or makes it far too narrow.", "The magnetic order is undecided, since the lowest states are too close to rank with confidence.", "The gap depends on the order: in r²SCAN and on the same k-points, another state, with opposed spins and no net moment, has a gap that is 0.10 eV wider."]}, "run_times": {"this_property": ["HSE06 single point with band energies (10 atoms, 48 k-points, bands at 6 k-points, spin-polarised): 4.0 min on 16 vCPUs (Intel Xeon)."]}}